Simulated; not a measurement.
{"formula": "SrLaSbTe", "space_group": "R3m", "property": "point defect", "of": {"defect": "N on Te's site"}, "method": {"name": "r²SCAN+rVV10 supercell at one k-point, searched from several starting structures in PBEsol, corrected for its size, and set against HSE06's band edges", "program": "VASP 6.6.1, with our DFT code for the band edges and the permittivity, and pydefect 0.10.1 for the correction", "known_error": "Twenty-four acceptors' levels were 0.26 eV from measured ones on average, and mostly too deep; formation energies were 0.5 eV off for Schottky and Frenkel pairs, nearly all in halides, and a like calculation of neutral oxygen vacancies was 0.8 eV off."}, "notes": ["Charges from +1 to −1 were calculated, in a supercell of 48 atoms whose images lie 12.4 Å apart. There, at one mean-value k-point, away from Γ, VASP relaxed ten defect structures with PBEsol, and then, with r²SCAN+rVV10, the best at each charge that the defect held. A relaxation stops, often at its first step in the second functional, once it is predicted to gain under 4 meV more in the first or 8 meV in the second, and that gain is counted. One that runs out of steps may have up to 50 meV left. The size correction (after Kumagai and Oba) uses a static permittivity of 14.7 to 19.0 by axis.", "Only the nearest neighbours are listed, so longer bonds may be left out.", "The remaining notes are on the crystal's structure and ground state.", "Without spin–orbit coupling, a narrow gap in r²SCAN+rVV10 of a compound of Sb, Te, Hg or Tl can be too wide as well as too narrow.", "With spin–orbit coupling a gap in r²SCAN+rVV10 is usually too narrow, so it needn't be nearer the real one than the gap without."], "caution": "Some of these results are doubtful; see the notes after them.", "structure": {"cell": {"a": 4.674, "c": 22.954}, "sites": [["Sr", "3a", 0, 0, 0], ["La", "3a", 0, 0, 0.4928], ["Sb", "3a", 0, 0, 0.7514], ["Te", "3a", 0, 0, 0.2448]], "relaxed_in": "r²SCAN+rVV10", "starting_structure": "a calculated one from the Alexandria database"}, "values": {"host_band_gap_eV": 0.91, "stable_charges": [0, -1], "transition_levels": [{"charges": "0/-1", "above_valence_band_eV": 0.03, "below_conduction_band_eV": 0.89, "kind": "shallow acceptor"}], "formation_energy_with_fermi_level_at_valence_band_top_eV": {"0": 1.89, "-1": 1.92}, "formation_energy_with_fermi_level_in_mid_gap_eV": 1.46, "growth_for_these_energies": {"favours_the_defect": "most", "chemical_potentials_from_elements_at_0_K_eV": {"N": -1.03, "Te": -2.36}, "in_equilibrium_with": ["the phases into which the crystal would decompose, in its place", "N₂ gas at 1000 K and 1 bar", "solid LaSb from the Materials Project", "solid SrTe from the Materials Project", "solid La₂SbN (structure by analogy)", "solid Sr₃LaSb₃ (structure by analogy)"]}}, "ground_state": {"method": "r²SCAN+rVV10", "program": "our DFT code", "energy_above_hull_meV_per_atom": 66, "magnetic_order": "none"}, "notes_on_the_results": {"notes": ["Aligned by the mean electrostatic potential, HSE06's valence-band top lies 0.13 eV below r²SCAN+rVV10's, and its conduction-band bottom 0.06 eV above r²SCAN+rVV10's, whose gap is 0.73 eV with the supercell's settings. These values leave out spin–orbit coupling, which narrows the ground state's gap by 0.20 eV. Unless it is said below, a deep level stays put while those edges move, so its depth changes by that edge's shift.", "The level (0/−1) is shallow: no deeper state of its hole was found by a search that began in PBEsol, and a hydrogen-like model with a calculated band mass of 0.58 free-electron masses binds it by roughly 0.026 eV.", "At a charge of −1, it has 3 La at 2.33 Å, where Te had 3 La at 3.34 Å and 3 Sr at 3.38 Å (of which 3 Sr are now 4.29 Å away), and lies 1.2 Å off the site.", "These energies put the crystal 66 meV per atom above its competing phases of other formulas, so it is taken as level with them, which narrows the chemical potentials' range or fixes them.", "Much of the conduction-band bottom lies on La, whose 4f levels r²SCAN+rVV10 misplaces, so the defect's levels are less sure than usual.", "With the Fermi level at the valence-band top, the formation energy is 3.19 eV at a charge of +1. By these runs that charge is never stable, and in a larger cell the defect may not keep it.", "N₂ is taken as no richer than at 1000 K and 1 bar, and all else is at 0 K. No growth is in equilibrium with so unstable a crystal. Its own atoms' chemical potentials are on average 0.07 eV higher than those that are used, and one element's may be many times that, which would shift the formation energies, but not the levels."]}, "run_times": {"this_property": ["Our DFT code, r²SCAN single point, 2 runs (4 atoms): 5 s (64 k-points) and 9 s (256 k-points) on 4 vCPUs (AMD EPYC).", "Our DFT code, r²SCAN single point with band energies, 3 runs (4 atoms): from 6 s (108 k-points, bands at 4 k-points) to 13 s (196 k-points, bands at 98 k-points) on 4 vCPUs (AMD EPYC), summing to 27 s.", "Our DFT code, HSE06 single point (4 atoms, 108 k-points): 15 s on 16 vCPUs (AMD EPYC).", "Our DFT code, r²SCAN DFPT Γ-point phonons, permittivity and Born charges with their ground state (4 atoms, 196 k-points, further k-points of its own for the field's response): 38 s on 16 vCPUs (AMD EPYC).", "pydefect, finite-size charge corrections, 9 runs: 2 to 3 s each on 4 vCPUs, summing to 20 s.", "Its runs, timed or not, include those on the perfect crystal, and any on an element, but not those behind its hull of competing phases."]}}